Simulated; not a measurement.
{"formula": "In2Sn2Te5", "space_group": "C2/m", "property": "refractive index and optical absorption", "method": {"name": "r²SCAN with spin–orbit coupling, by independent particles, with the shift that would give HSE06's gap without the coupling, and without excitons, local fields or phonons", "program": "dft"}, "notes": ["Optical spectrum by independent particles, in the DFT code with r²SCAN and spin–orbit coupling, on the structure that r²SCAN+rVV10 relaxed, without excitons, local fields or phonons. Each transition is smeared by 0.1 eV, which limits how well an onset is placed."], "caution": "Some of these results are doubtful; see the notes after them.", "structure": {"cell": {"a": 15.241, "b": 4.433, "c": 11.533, "beta": 123.96}, "sites": [["In", "4i", 0.217, 0, 0.6023], ["Sn", "4i", 0.4007, 0, 0.0739], ["Te", "2a", 0, 0, 0], ["Te", "4i", 0.1829, 0, 0.812], ["Te", "4i", 0.3965, 0, 0.5833]], "relaxed_in": "r²SCAN+rVV10", "starting_structure": "a calculated one from the Alexandria database"}, "values": {"refractive_index_at_589_nm": null, "onset_of_direct_absorption_at_1_per_μm_eV": null}, "ground_state": {"method": "r²SCAN+rVV10", "program": "dft", "energy_above_hull_meV_per_atom": 98, "magnetic_order": "none"}, "notes_on_the_results": {"notes": ["Since the unshifted direct gap with the coupling is so narrow, none of the figures in these notes is given as a value.", "Every transition is moved up by 0.19 eV, which without the coupling would make the least direct gap 0.37 eV, as in HSE06. The coupling narrows r²SCAN's least direct gap by 0.02 eV, to 0.15 eV, which the shift makes 0.34 eV. It narrows r²SCAN's band gap by 0.03 eV, and the same change turns the 0.33 eV in HSE06 into 0.30 eV.", "Averaged over polarisations, absorption reaches 1 per μm (10⁴ cm⁻¹) at 0.34 eV, which is 0.04 eV above the band gap of 0.30 eV, and 10 per μm at 0.81 eV. At 589 nm (2.10 eV) it is 40 per μm.", "Some polarisation reaches 1 per μm at 0.34 eV, and at 0.59 eV all of them do, a spread of 0.25 eV. The first polarisation lies at 3° from c and the last nearly perpendicular to the bc plane, 87° apart. In between, the strongest absorption falls back to 1.3 per μm, at 0.48 eV.", "Up to 7 eV, the mean ε₂, smoothed by 0.1 eV, has peaks of 15 at 0.9 eV and 20 at 1.6 eV.", "With the ions held, the mean permittivity is 21.81 in the static limit, for a long-wave index of 4.67 and a birefringence of 1.483. At 589 nm the mean refractive index is 3.64 (3.59 at 9° from c, 3.58 along b and 3.86 nearly perpendicular to the bc plane), with a birefringence of 0.286. That photon's energy lies above the direct gap, so the index there is the real part of a complex one, and can change fast with the wavelength. The mean index doesn't rise from 656 nm to 486, where it is 3.46 and 3.29, so it has no Abbe number.", "Sunlight (AM1.5G) offers 69.0 mA/cm² above the band gap of 0.30 eV, of which a film 500 nm thick on a mirror, with no reflection at its front, absorbs 66.2. With only the radiative loss of a perfect absorber with that gap, the film's efficiency would be 4.8%.", "Without the coupling, by the same functional and shift, absorption would reach 1 per μm at 0.37 eV, which is 0.04 eV above its band gap of 0.33 eV; the spread between polarisations would be 0.26 eV; at 589 nm the absorption would be 39 per μm and the index 3.56; the film's efficiency would be 6.1%.", "The shift exceeds the unshifted direct gap with the coupling, so the strength of the absorption near the edge is uncertain. With the coupling the unshifted direct gap is under 0.15 eV. In this sum one k-point at so narrow a gap stands for its whole cell of the mesh, or is missed, so the absorption near the edge and the permittivity can be out several times over.", "The remaining notes are on the crystal's structure and ground state.", "In r²SCAN+rVV10, a gap as narrow as this crystal's is often half the real one, or less."], "on_the_method": {"known_error": "Our tests don't cover a spectrum that fails its checks."}}, "run_times": {"this_property": ["r²SCAN single point, 2 runs (9 atoms): 9 s (30 k-points) and 18 s (120 k-points) on 4 vCPUs (AMD EPYC).", "r²SCAN single point with band energies, 2 runs (9 atoms, 81 k-points): 8 s (bands at 58 k-points) and 15 s (bands at 132 k-points) on 16 vCPUs (AMD EPYC).", "r²SCAN single point with band energies (9 atoms, 81 k-points, bands at 22 k-points): 15 s on 4 vCPUs (AMD EPYC).", "HSE06 single point with band energies, 3 runs (9 atoms, 60 k-points): from 23 s (bands at 7 k-points) to 34 s (bands at 5 k-points) on 16 vCPUs (AMD EPYC), summing to 90 s.", "r²SCAN+SOC single point with band energies (9 atoms, 48 k-points, with a search for the band edges over many further k-points): 19 s on 16 vCPUs (AMD EPYC).", "r²SCAN+SOC ground state and band symmetries (9 atoms, 6×6×6 k-mesh): 1.9 min on 16 vCPUs (AMD EPYC).", "r²SCAN+SOC single point with independent-particle optics (9 atoms, 108 k-points, 864-point k-mesh for the optics, 246 bands): 5.2 min on 16 vCPUs (AMD EPYC).", "r²SCAN single point with independent-particle optics (9 atoms, 108 k-points, 864-point k-mesh for the optics, 123 bands): 41 s on 16 vCPUs (AMD EPYC).", "r²SCAN single point with independent-particle optics (9 atoms, 108 k-points, 123 bands, k·p interpolation between the k-points): 75 s on 4 vCPUs (AMD EPYC).", "Together these used 2.8 vCPU-hours."]}}